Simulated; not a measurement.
{"formula": "FrLi3S2", "space_group": "C2/m", "property": "electric field gradients and quadrupole couplings", "method": {"name": "r²SCAN", "program": "dft", "known_error": "In our tests on 74 crystals, 83 quadrupole couplings of various elements lay typically 10% from the measured ones, and within 25% four times in five, though small ones can be far off."}, "notes": ["The gradients are for atoms at rest. Vzz is the tensor's principal value of largest size. A coupling is the size of eQVzz/h, for the isotope's tabulated quadrupole moment Q (Stone, IAEA, INDC(NDS)-0833, 2021). A site's number counts its element's sites in the structure's order.", "We haven't compared a gradient at Fr with measurement, so the known error doesn't cover it.", "The values leave out spin–orbit coupling.", "The remaining notes are on the crystal's structure and ground state.", "Nearly all the compounds of Fr from which the hull is built are copies of like elements' compounds, so a missing competing phase is likelier than usual.", "The gap in r²SCAN is typically 20 to 30% too narrow, by our tests."], "caution": "Some of these results are doubtful; see the notes after them.", "structure": {"cell": {"a": 16.196, "b": 4.216, "c": 8.546, "beta": 112.04}, "sites": [["Fr", "4i", 0.1352, 0, 0.0418], ["Li", "4i", 0.0619, 0, 0.3913], ["Li", "4i", 0.311, 0, 0.5437], ["Li", "4i", 0.4061, 0, 0.3752], ["S", "4i", 0.1894, 0, 0.6414], ["S", "4i", 0.4726, 0, 0.7185]], "relaxed_in": "r²SCAN", "starting_structure": "a guess, made by putting other elements into another crystal's structure, with its cell estimated from like compounds, by learned potentials and a fit to DFT's volumes"}, "values": {"sites": {"Fr": {"Vzz_1e21_V_per_m2": -19.8, "asymmetry": 0.08}, "Li1": {"Vzz_1e21_V_per_m2": 0.35, "asymmetry": 0.35, "Vzz_axis": "at 84° to its shortest bond (to S)", "isotope": "7Li", "quadrupole_coupling_size_MHz": 0.335, "highest_NQR_line_MHz": 0.171}, "Li2": {"Vzz_1e21_V_per_m2": -0.115, "asymmetry": 0.09, "Vzz_axis": "at 23° to its shortest bond (to S)", "isotope": "7Li", "quadrupole_coupling_size_MHz": 0.112, "highest_NQR_line_MHz": 0.056}, "Li3": {"Vzz_1e21_V_per_m2": 0.118, "asymmetry": 0.83, "Vzz_axis": "at 83° to its shortest bond (to S)", "isotope": "7Li", "quadrupole_coupling_size_MHz": 0.115, "highest_NQR_line_MHz": 0.064}, "S1": {"Vzz_1e21_V_per_m2": -1.84, "asymmetry": 0.0, "isotope": "33S", "quadrupole_coupling_size_MHz": 3.09, "highest_NQR_line_MHz": 1.55}, "S2": {"Vzz_1e21_V_per_m2": 1.57, "asymmetry": 0.84, "isotope": "33S", "quadrupole_coupling_size_MHz": 2.64, "highest_NQR_line_MHz": 1.47}}}, "ground_state": {"method": "r²SCAN", "program": "dft", "energy_above_hull_meV_per_atom": 23, "magnetic_order": "none"}, "notes_on_the_results": {"notes": ["Where the asymmetry is near 1, Vzz's sign and axis say little."]}, "run_times": {"this_property": ["r²SCAN single point with electric field gradients (12 atoms, 144 k-points): 21 s on 4 vCPUs (Intel Xeon)."]}}